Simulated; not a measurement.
{"material": "amorphous SiO₂/largely crystalline HfO₂ with an oxide layer of 75% In and 25% La", "family": "dipole layers between amorphous silica and largely crystalline hafnia", "design": {"dopant": "La", "codopant": "In", "share": 75}, "added_cations_1e14_per_cm2": {"In": 5.44, "La": 1.81}, "method": "Learned potentials made this structure. NEP89 quenched the two films, and PET-MAD relaxed them, and then, with every mass set to 25 u, melted the middle of the stack at 5000 K, held it at 3200 K for 4.5 ps, cooled it to 1400 K in 9 ps and then to 100 K, and relaxed it. r²SCAN at 500 eV (PAW, Γ point, dipole correction) then relaxed it for up to 12 steps, towards 0.12 eV/Å. Atoms tagged 0 stayed where the potentials put them, and those tagged 2 moved as one body. The undoped stacks' and crystalline oxides' values were calculated beforehand in the DFT code, with the same PAW files. A threshold shift is the vacuum step of a blank, which is the same stack with a layer of HfO₂, less this stack's.", "check_against_measurements": "This method missed its check: for six elements, differences between mean shifts were 0.32 V off, where 0.25 was allowed and predicting no change gives 0.44. That supports a large change's direction, and not its size. The other quantities are unchecked. No measured shift was compared for In.", "limits": "There is no silicon channel, gate metal or fixed charge, and the layer was put at the interface by hand. The potentials have no explicit long-range electrostatics. PET-MAD's energies favour large dipoles more than r²SCAN's do, so it probably exaggerates differences between layers. The slab's free faces can set its gap. The melt's height is fixed by an assumed volume for each oxide, which the added thickness mostly repeats.", "note": "This is one small glass. Its step scatters from glass to glass by 0.6 to 1.2 V, depending on the layer, so only the mean of many is a prediction. A state's shares are as the DFT code divides it among the atoms, and another division would give other shares.", "zero_of_the_shifts": "The blank only adds HfO₂ to HfO₂, which should shift nothing, yet its vacuum step lies 0.26 ± 0.05 V from that of the stack with no layer, for an unknown cause. So the zero of these shifts is unsure by about that much, and those from the blank were mostly more negative than the measured ones. This layer's mean shift is negative from the blank and positive from the stack with no layer, so the calculation doesn't show which way it moves a threshold.", "threshold_shift_of_all_cells_V": {"mean": -0.252, "standard_error": 0.069, "cells": 127, "mean_from_the_stack_with_no_layer": 0.016}, "r2SCAN": {"vacuum_step_hafnia_less_silica_eV": -0.929, "slab_gap_eV": 3.099, "highest_filled_state_shares": {"O": 0.94, "Si": 0.0, "Hf": 0.05, "In": 0.0, "La": 0.01}, "lowest_empty_state_shares": {"O": 0.55, "Si": 0.03, "Hf": 0.08, "In": 0.34, "La": 0.01}, "threshold_shift_V": -0.716, "largest_force_left_eV_per_angstrom": 0.067, "dopants": {"In": {"effective_coordination_number": 4.7, "oxygen_bond_angstrom": 2.102, "share_of_its_oxygens_on_Si": 0.33, "share_of_its_oxygens_on_Hf": 0.71}, "La": {"effective_coordination_number": 5.31, "oxygen_bond_angstrom": 2.455, "share_of_its_oxygens_on_Si": 0.29, "share_of_its_oxygens_on_Hf": 0.79}}, "Si_O_Si_bridges": 43, "oxygens_on_one_Si": 10, "O_O_bonds": 0}, "structure_from_the_learned_potentials": {"cell_angstrom": [10.5, 10.5, 29.0], "elements": "O O O O O O Si Si Si O O O Si O Si Si Si Si O O O O O Si O O O Si O O Si O O O Si O O O Si O O Si O O O O O Si Si O Si O O O O O Si O O Si O Si O Si Si Si O O Si O O O O Hf Hf O Hf Hf O O Hf O O O Hf O O O O O O O Hf O Hf O O O O O Hf Hf O O O Hf Hf Hf O Hf O Hf O O O Hf O Hf O O O O O Hf O O O O O Hf O O Hf O Hf O O O Hf O O Hf Hf O O O O O O In La O La O O In In O In O In O In O", "tags": "11001100000011010001100001110101101101101100000100001011100001010101011112222112122221212122212121222122211211112112121221211112221211111111221211111111111111111111", "positions_angstrom": [[0.673, 5.398, 11.909], [3.066, 5.43, 10.578], [2.245, 6.961, 5.921], [9.739, 0.756, 5.135], [10.403, 1.437, 10.355], [6.882, 10.159, 10.22], [4.377, 3.445, 6.703], [8.325, 4.834, 6.483], [2.793, 5.748, 6.85], [3.972, 4.904, 6.071], [1.731, 2.239, 8.773], [9.006, 8.667, 5.462], [3.363, 0.247, 11.726], [3.87, 9.376, 12.552], [6.05, 4.673, 8.711], [7.723, 0.114, 11.554], [5.438, 9.182, 6.539], [8.047, 7.608, 6.26], [8.058, 1.578, 6.906], [1.852, 2.884, 11.452], [3.98, 7.85, 10.42], [2.16, 9.079, 7.672], [0.265, 2.458, 6.711], [9.608, 6.411, 8.494], [4.755, 3.789, 8.263], [7.016, 3.842, 9.78], [5.038, 7.022, 12.759], [0.232, 10.471, 10.912], [3.973, 8.956, 5.864], [8.813, 4.084, 11.832], [6.451, 1.424, 6.783], [7.601, 1.772, 11.515], [6.816, 6.189, 14.339], [10.213, 9.863, 7.342], [9.977, 4.911, 10.944], [0.066, 3.924, 9.831], [1.187, 9.284, 5.264], [5.506, 5.969, 9.486], [2.29, 5.564, 12.023], [9.506, 5.06, 7.596], [9.337, 6.122, 10.079], [9.357, 7.811, 16.509], [5.422, 9.258, 8.182], [1.712, 4.614, 7.322], [3.032, 2.526, 6.589], [6.487, 8.022, 6.133], [5.645, 2.652, 6.071], [3.95, 6.43, 9.632], [9.346, 2.083, 6.045], [3.34, 6.514, 8.162], [2.411, 8.58, 6.136], [6.914, 4.845, 7.33], [7.067, 9.873, 12.828], [8.411, 7.38, 7.869], [0.455, 9.345, 9.803], [9.306, 10.129, 11.629], [0.98, 2.624, 10.152], [0.404, 7.352, 8.265], [8.251, 6.157, 5.546], [1.647, 2.975, 7.344], [6.047, 0.08, 5.98], [3.857, 7.841, 12.042], [5.942, 1.275, 8.316], [7.354, 3.36, 11.291], [10.173, 9.781, 5.721], [5.579, 10.489, 9.29], [8.738, 3.546, 5.562], [4.285, 0.306, 10.342], [0.667, 8.96, 8.286], [3.183, 4.699, 13.124], [2.454, 7.137, 12.463], [3.562, 1.277, 12.971], [0.107, 6.798, 16.769], [2.033, 4.48, 22.333], [9.03, 4.474, 22.339], [0.281, 0.339, 22.041], [0.287, 7.064, 23.434], [7.553, 8.213, 19.82], [5.471, 9.739, 20.211], [7.284, 5.589, 22.054], [7.27, 0.762, 15.764], [7.284, 0.34, 22.048], [5.536, 5.92, 23.865], [0.266, 3.06, 21.85], [3.783, 1.811, 23.434], [4.369, 9.307, 17.8], [2.031, 0.671, 23.851], [5.281, 1.109, 16.314], [5.53, 3.108, 23.818], [1.999, 3.718, 20.208], [2.042, 8.364, 23.797], [3.8, 8.313, 21.846], [0.278, 1.812, 23.433], [9.033, 4.23, 20.206], [3.791, 7.066, 23.433], [7.556, 2.013, 14.385], [9.037, 8.361, 23.811], [3.748, 4.055, 18.05], [2.037, 5.924, 23.857], [2.025, 3.11, 23.8], [5.537, 9.726, 22.329], [9.021, 0.303, 18.424], [9.033, 0.666, 23.859], [3.786, 0.34, 22.039], [5.541, 8.362, 23.809], [7.342, 3.173, 19.614], [7.001, 5.194, 16.224], [5.536, 4.475, 22.342], [3.683, 1.42, 18.464], [3.811, 2.902, 19.769], [5.724, 1.931, 19.914], [5.261, 5.11, 13.493], [5.528, 0.665, 23.857], [7.299, 1.535, 17.804], [0.372, 1.239, 18.201], [7.28, 1.812, 23.441], [5.353, 4.401, 20.217], [9.032, 9.725, 22.332], [8.672, 4.309, 15.656], [9.04, 5.918, 23.863], [3.791, 3.061, 21.853], [9.74, 8.892, 17.686], [3.788, 5.588, 22.049], [0.736, 0.926, 16.147], [9.19, 0.541, 16.294], [7.178, 9.558, 18.167], [8.889, 6.902, 19.701], [9.024, 3.109, 23.817], [7.279, 3.059, 21.856], [2.035, 9.73, 22.326], [5.218, 6.308, 16.783], [0.283, 5.586, 22.048], [5.521, 0.504, 18.516], [6.263, 9.385, 15.348], [0.12, 3.023, 19.584], [9.015, 9.628, 20.165], [0.593, 4.162, 14.326], [5.383, 4.111, 15.255], [3.82, 8.557, 19.671], [3.15, 6.757, 19.142], [0.281, 8.311, 21.848], [7.289, 7.066, 23.44], [4.805, 5.669, 18.667], [7.29, 8.31, 21.851], [0.33, 3.985, 17.946], [1.768, 9.864, 15.849], [7.901, 7.01, 16.867], [2.086, 9.329, 20.143], [0.258, 1.549, 14.238], [7.342, 8.183, 13.945], [0.45, 7.608, 19.426], [2.546, 2.025, 15.547], [3.763, 10.251, 15.029], [8.888, 1.821, 19.756], [6.217, 3.969, 12.26], [0.145, 4.876, 16.185], [6.013, 8.171, 17.052], [9.115, 8.326, 15.0], [4.17, 2.859, 16.48], [1.735, 0.02, 11.583], [1.989, 2.707, 13.521], [5.792, 7.308, 19.312], [9.287, 3.04, 14.055], [6.731, 4.408, 18.059]]}, "structure_after_r2SCAN": {"cell_angstrom": [10.5, 10.5, 29.0], "elements": "O O O O O O Si Si Si O O O Si O Si Si Si Si O O O O O Si O O O Si O O Si O O O Si O O O Si O O Si O O O O O Si Si O Si O O O O O Si O O Si O Si O Si Si Si O O Si O O O O Hf Hf O Hf Hf O O Hf O O O Hf O O O O O O O Hf O Hf O O O O O Hf Hf O O O Hf Hf Hf O Hf O Hf O O O Hf O Hf O O O O O Hf O O O O O Hf O O Hf O Hf O O O Hf O O Hf Hf O O O O O O In La O La O O In In O In O In O In O", "tags": "11001100000011010001100001110101101101101100000100001011100001010101011112222112122221212122212121222122211211112112121221211112221211111111221211111111111111111111", "positions_angstrom": [[0.698, 5.445, 11.875], [3.073, 5.477, 10.55], [2.245, 6.961, 5.921], [9.739, 0.756, 5.135], [10.443, 1.503, 10.414], [6.96, 10.149, 10.132], [4.377, 3.445, 6.703], [8.325, 4.834, 6.483], [2.793, 5.748, 6.85], [3.972, 4.904, 6.071], [1.731, 2.239, 8.773], [9.006, 8.667, 5.462], [3.421, 0.287, 11.698], [3.878, 9.417, 12.536], [6.05, 4.673, 8.711], [7.773, 0.153, 11.464], [5.438, 9.182, 6.539], [8.047, 7.608, 6.26], [8.058, 1.578, 6.906], [1.938, 2.99, 11.391], [3.986, 7.899, 10.383], [2.16, 9.079, 7.672], [0.265, 2.458, 6.711], [9.608, 6.411, 8.494], [4.755, 3.789, 8.263], [7.066, 3.866, 9.728], [5.053, 7.08, 12.691], [0.28, 10.518, 10.912], [3.973, 8.956, 5.864], [8.858, 4.1, 11.789], [6.451, 1.424, 6.783], [7.649, 1.796, 11.387], [6.962, 6.278, 14.13], [10.213, 9.863, 7.342], [10.009, 4.944, 10.916], [0.104, 3.97, 9.796], [1.187, 9.284, 5.264], [5.518, 5.981, 9.478], [2.317, 5.61, 11.999], [9.506, 5.06, 7.596], [9.333, 6.15, 10.076], [9.479, 8.036, 16.33], [5.422, 9.258, 8.182], [1.712, 4.614, 7.322], [3.032, 2.526, 6.589], [6.487, 8.022, 6.133], [5.645, 2.652, 6.071], [3.969, 6.466, 9.621], [9.346, 2.083, 6.045], [3.34, 6.514, 8.162], [2.411, 8.58, 6.136], [6.914, 4.845, 7.33], [7.071, 9.964, 12.727], [8.411, 7.38, 7.869], [0.492, 9.401, 9.788], [9.345, 10.149, 11.596], [1.017, 2.676, 10.147], [0.404, 7.352, 8.265], [8.251, 6.157, 5.546], [1.647, 2.975, 7.344], [6.047, 0.08, 5.98], [3.859, 7.892, 12.007], [5.942, 1.275, 8.316], [7.401, 3.378, 11.236], [10.173, 9.781, 5.721], [5.615, 10.483, 9.276], [8.738, 3.546, 5.562], [4.349, 0.317, 10.326], [0.667, 8.96, 8.286], [3.262, 4.77, 13.072], [2.458, 7.188, 12.428], [3.654, 1.346, 12.901], [0.236, 7.032, 16.582], [2.118, 4.727, 22.142], [9.115, 4.721, 22.148], [0.366, 0.586, 21.85], [0.371, 7.311, 23.243], [7.644, 8.439, 19.65], [5.557, 9.972, 20.021], [7.369, 5.836, 21.863], [7.364, 0.929, 15.583], [7.369, 0.587, 21.857], [5.62, 6.167, 23.674], [0.35, 3.308, 21.659], [3.867, 2.058, 23.243], [4.462, 9.543, 17.602], [2.116, 0.918, 23.66], [5.401, 1.301, 16.138], [5.614, 3.355, 23.627], [2.089, 3.95, 20.026], [2.126, 8.611, 23.606], [3.885, 8.56, 21.654], [0.362, 2.059, 23.242], [9.116, 4.461, 20.008], [3.876, 7.313, 23.242], [7.669, 2.158, 14.194], [9.122, 8.608, 23.62], [3.811, 4.308, 17.857], [2.122, 6.171, 23.666], [2.109, 3.358, 23.609], [5.621, 9.973, 22.138], [9.106, 0.543, 18.267], [9.118, 0.913, 23.668], [3.87, 0.587, 21.848], [5.626, 8.609, 23.618], [7.438, 3.391, 19.444], [7.136, 5.392, 16.072], [5.62, 4.722, 22.15], [3.803, 1.681, 18.261], [3.906, 3.162, 19.59], [5.805, 2.17, 19.755], [5.352, 5.19, 13.39], [5.612, 0.912, 23.666], [7.386, 1.765, 17.647], [0.465, 1.466, 18.057], [7.365, 2.059, 23.25], [5.417, 4.662, 20.019], [9.117, 9.972, 22.141], [8.794, 4.471, 15.525], [9.124, 6.165, 23.672], [3.875, 3.308, 21.661], [9.837, 9.12, 17.508], [3.873, 5.835, 21.858], [0.83, 1.095, 16.022], [9.273, 0.778, 16.151], [7.28, 9.79, 17.991], [8.974, 7.132, 19.514], [9.108, 3.356, 23.626], [7.363, 3.306, 21.665], [2.119, 9.977, 22.134], [5.336, 6.529, 16.567], [0.367, 5.834, 21.857], [5.631, 0.746, 18.358], [6.377, 9.536, 15.198], [0.21, 3.25, 19.412], [9.105, 9.849, 19.98], [0.738, 4.262, 14.249], [5.513, 4.265, 15.159], [3.909, 8.788, 19.485], [3.245, 6.999, 18.933], [0.365, 8.558, 21.657], [7.373, 7.313, 23.249], [4.888, 5.902, 18.45], [7.375, 8.557, 21.66], [0.44, 4.222, 17.79], [1.83, 10.012, 15.767], [8.029, 7.215, 16.671], [2.181, 9.566, 19.939], [0.367, 1.654, 14.091], [7.448, 8.29, 13.817], [0.542, 7.848, 19.244], [2.644, 2.138, 15.451], [3.858, 10.339, 15.008], [8.975, 2.047, 19.601], [6.256, 3.986, 12.182], [0.253, 5.105, 16.027], [6.13, 8.38, 16.913], [9.231, 8.551, 14.822], [4.259, 3.029, 16.35], [1.793, 0.078, 11.551], [2.11, 2.788, 13.441], [5.886, 7.545, 19.104], [9.418, 3.17, 13.956], [6.809, 4.617, 17.883]]}, "run_times": ["melt and quench of 2 cells with the learned potential PET-MAD, 64 runs (164 atoms): 2,007 to 5,425 s each on 4 vCPUs (AMD EPYC, Intel Xeon).", "r²SCAN relaxation, 127 runs (164 atoms): 134 to 1,088 s each on 16 vCPUs (AMD EPYC, Intel Xeon).", "HSE06 single point, 4 runs (164 atoms): 428 to 749 s each on 16 vCPUs (AMD EPYC)."]}